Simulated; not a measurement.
{"formula": "Na2CrO4", "space_group": "Cmcm", "property": "infrared spectrum", "method": {"name": "r²SCAN, from the harmonic vibrations at Γ and the Born charges", "program": "dft", "known_error": "In our tests of r²SCAN on 200 measured infrared and Raman lines of 41 crystals, half of the frequencies were within 1.6% and nine in ten within 7%, soft ones worst, but no intensity was compared with a measurement."}, "notes": ["By symmetry, the optical modes are 6Ag + 5B1g + 2B2g + 5B3g, seen in Raman spectra alone; 6B1u + 7B2u + 5B3u, seen in infrared spectra alone; and 3Au, seen in neither.", "Only a few kinds of bond are examined in naming a mode's motion, so it may also stretch others.", "The lines are at their harmonic, transverse frequencies. Stability away from Γ wasn't calculated. Intensities are areas, averaged over directions and for a mole of the formula as it's written. A relative one has the largest as 100, and is null where symmetry forbids the line. Brackets give the direction of the field that is absorbed. Only the main shares of the kinetic energy are given.", "The remaining notes are on the crystal's structure and ground state.", "In a chromate or an alkali metal's vanadate, the gap in r²SCAN can be too wide, as four were by 15 to 23% in our tests."], "caution": "Some of these results are doubtful; see the notes after them.", "structure": {"cell": {"a": 5.839, "b": 9.152, "c": 7.085}, "sites": [["Na", "4a", 0, 0, 0], ["Na", "4c", 0, 0.3139, 0.25], ["Cr", "4c", 0, 0.6458, 0.25], ["O", "8f", 0, 0.2506, 0.5629], ["O", "8g", 0.2297, 0.5405, 0.25]], "relaxed_in": "r²SCAN", "starting_structure": "a measured one from the Crystallography Open Database"}, "values": {"infrared_active_lines": 18, "strongest_line_cm-1": 935, "its_intensity_km_per_mol": 753, "total_intensity_km_per_mol": 2601, "highest_polar_longitudinal_frequency_cm-1": 1012, "lines": [{"frequency_cm-1": 31, "symmetry": "B3u (∥ a)", "relative_intensity": 8, "raman_active": false, "kinetic_energy": "O 61%, Na 36%"}, {"frequency_cm-1": 55, "symmetry": "B3g", "relative_intensity": null, "raman_active": true, "kinetic_energy": "O 46%, Na 31%, Cr 22%"}, {"frequency_cm-1": 60, "symmetry": "B1g", "relative_intensity": null, "raman_active": true, "kinetic_energy": "Na 68%, O 29%"}, {"frequency_cm-1": 106, "symmetry": "Au", "relative_intensity": null, "raman_active": false, "kinetic_energy": "O 83%, Na 17%", "motion": "turns CrO₄ groups"}, {"frequency_cm-1": 108, "symmetry": "B3u (∥ a)", "relative_intensity": 2, "raman_active": false, "kinetic_energy": "Na 57%, O 41%"}, {"frequency_cm-1": 115, "symmetry": "B1u (∥ c)", "relative_intensity": 0, "raman_active": false, "kinetic_energy": "O 52%, Na 48%"}, {"frequency_cm-1": 116, "symmetry": "B1g", "relative_intensity": null, "raman_active": true, "kinetic_energy": "O 74%, Na 25%", "motion": "turns CrO₄ groups"}, {"frequency_cm-1": 116, "symmetry": "Ag", "relative_intensity": null, "raman_active": true, "kinetic_energy": "O 43%, Cr 41%, Na 16%", "motion": "shifts CrO₄ groups"}, {"frequency_cm-1": 126, "symmetry": "B1g", "relative_intensity": null, "raman_active": true, "kinetic_energy": "O 52%, Cr 42%", "motion": "shifts CrO₄ groups"}, {"frequency_cm-1": 156, "symmetry": "B2g", "relative_intensity": null, "raman_active": true, "kinetic_energy": "O 100%", "motion": "turns CrO₄ groups"}, {"frequency_cm-1": 169, "symmetry": "Ag", "relative_intensity": null, "raman_active": true, "kinetic_energy": "Na 83%"}, {"frequency_cm-1": 172, "symmetry": "Au", "relative_intensity": null, "raman_active": false, "kinetic_energy": "Na 82%, O 18%"}, {"frequency_cm-1": 173, "symmetry": "B2u (∥ b)", "relative_intensity": 14, "raman_active": false, "kinetic_energy": "Na 82%"}, {"frequency_cm-1": 175, "symmetry": "B3g", "relative_intensity": null, "raman_active": true, "kinetic_energy": "O 68%, Cr 26%"}, {"frequency_cm-1": 191, "symmetry": "B3u (∥ a)", "relative_intensity": 17, "raman_active": false, "kinetic_energy": "Na 77%, O 18%"}, {"frequency_cm-1": 197, "symmetry": "B1u (∥ c)", "relative_intensity": 5, "raman_active": false, "kinetic_energy": "Na 84%"}, {"frequency_cm-1": 223, "symmetry": "B2u (∥ b)", "relative_intensity": 1, "raman_active": false, "kinetic_energy": "Na 100%"}, {"frequency_cm-1": 227, "symmetry": "B1u (∥ c)", "relative_intensity": 11, "raman_active": false, "kinetic_energy": "Na 77%, O 19%"}, {"frequency_cm-1": 235, "symmetry": "B2u (∥ b)", "relative_intensity": 9, "raman_active": false, "kinetic_energy": "Na 88%"}, {"frequency_cm-1": 268, "symmetry": "B1u (∥ c)", "relative_intensity": 5, "raman_active": false, "kinetic_energy": "Na 60%, O 35%"}, {"frequency_cm-1": 279, "symmetry": "B3g", "relative_intensity": null, "raman_active": true, "kinetic_energy": "Na 63%, O 36%"}, {"frequency_cm-1": 357, "symmetry": "Au", "relative_intensity": null, "raman_active": false, "kinetic_energy": "O 99%", "motion": "bends CrO₄ groups"}, {"frequency_cm-1": 363, "symmetry": "B2g", "relative_intensity": null, "raman_active": true, "kinetic_energy": "O 100%", "motion": "bends CrO₄ groups"}, {"frequency_cm-1": 377, "symmetry": "Ag", "relative_intensity": null, "raman_active": true, "kinetic_energy": "O 99%", "motion": "bends CrO₄ groups"}, {"frequency_cm-1": 387, "symmetry": "B3u (∥ a)", "relative_intensity": 0, "raman_active": false, "kinetic_energy": "O 74%, Cr 25%", "motion": "bends CrO₄ groups"}, {"frequency_cm-1": 389, "symmetry": "B2u (∥ b)", "relative_intensity": 0, "raman_active": false, "kinetic_energy": "O 95%", "motion": "bends CrO₄ groups"}, {"frequency_cm-1": 404, "symmetry": "B1g", "relative_intensity": null, "raman_active": true, "kinetic_energy": "O 79%, Cr 20%", "motion": "bends CrO₄ groups"}, {"frequency_cm-1": 407, "symmetry": "B1u (∥ c)", "relative_intensity": 2, "raman_active": false, "kinetic_energy": "O 80%, Cr 18%", "motion": "bends CrO₄ groups"}, {"frequency_cm-1": 413, "symmetry": "B3g", "relative_intensity": null, "raman_active": true, "kinetic_energy": "O 83%, Cr 17%", "motion": "bends CrO₄ groups"}, {"frequency_cm-1": 430, "symmetry": "Ag", "relative_intensity": null, "raman_active": true, "kinetic_energy": "O 80%, Cr 19%", "motion": "bends CrO₄ groups"}, {"frequency_cm-1": 432, "symmetry": "B2u (∥ b)", "relative_intensity": 3, "raman_active": false, "kinetic_energy": "O 80%, Cr 20%", "motion": "bends CrO₄ groups"}, {"frequency_cm-1": 890, "symmetry": "B1g", "relative_intensity": null, "raman_active": true, "kinetic_energy": "O 66%, Cr 34%", "motion": "stretches Cr–O antisymmetrically"}, {"frequency_cm-1": 901, "symmetry": "B2u (∥ b)", "relative_intensity": 28, "raman_active": false, "kinetic_energy": "O 90%", "motion": "stretches Cr–O"}, {"frequency_cm-1": 904, "symmetry": "Ag", "relative_intensity": null, "raman_active": true, "kinetic_energy": "O 87%", "motion": "stretches Cr–O"}, {"frequency_cm-1": 904, "symmetry": "B3u (∥ a)", "relative_intensity": 86, "raman_active": false, "kinetic_energy": "O 66%, Cr 34%", "motion": "stretches Cr–O antisymmetrically"}, {"frequency_cm-1": 935, "symmetry": "B1u (∥ c)", "relative_intensity": 100, "raman_active": false, "kinetic_energy": "O 67%, Cr 33%", "motion": "stretches Cr–O antisymmetrically"}, {"frequency_cm-1": 946, "symmetry": "Ag", "relative_intensity": null, "raman_active": true, "kinetic_energy": "O 78%, Cr 22%", "motion": "stretches Cr–O"}, {"frequency_cm-1": 957, "symmetry": "B2u (∥ b)", "relative_intensity": 56, "raman_active": false, "kinetic_energy": "O 78%, Cr 22%", "motion": "stretches Cr–O"}, {"frequency_cm-1": 980, "symmetry": "B3g", "relative_intensity": null, "raman_active": true, "kinetic_energy": "O 67%, Cr 33%", "motion": "stretches Cr–O antisymmetrically"}]}, "ground_state": {"method": "r²SCAN", "program": "dft", "energy_above_hull_meV_per_atom": 0, "magnetic_order": "none"}, "notes_on_the_results": {"notes": ["The second strongest line, at 904 cm⁻¹, is 86% as strong as the strongest, so a small error could make them change places.", "The Born charges, as means over directions and each element's atoms, are 1.19 for Na, 2.76 for Cr and −1.29 for O. A line's dipole needn't follow from the mean Born charges, since their principal values run from −2.58 to −0.60 for O.", "The polar mode at 31 cm⁻¹ is so soft that a small error in the forces would move it far."]}, "run_times": {"this_property": ["r²SCAN DFPT Γ-point phonons, permittivity and Born charges with their ground state (14 atoms, 48 k-points, further k-points of its own for the field's response): 23 s on 16 vCPUs (AMD EPYC)."]}}